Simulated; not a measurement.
{"material": "amorphous Si₇₀Ca₂₄Al₆ oxynitride with 68% N", "nominal_atomic_percent": {"Al": 2.62, "Ca": 10.48, "N": 38.32, "O": 18.03, "Si": 30.55}, "how_its_cells_were_made": "The learned potential PET-MAD-S 1.6 cooled 6 melts of about 101 atoms (starting temperature 3500 to 4100 K) at 77 to 91 K/ps, with its pressure corrected to DFT's, to 45% of their starting temperature, and then to 300 K in a few ps. VASP, in r²SCAN+rVV10 without spin, then relaxed each glass's atoms and volume at 0 K. Springs kept the hot anions from pairing. So fast a quench leaves more disorder than a real glass has, and the composition may really crystallise or unmix.", "cell": "Number 3 of 6. One cell's values scatter about the glass's.", "atoms_in_the_cell": {"Al": 2, "Ca": 11, "N": 38, "O": 17, "Si": 30}, "structure": {"method": "A learned potential's quench, last relaxed in r²SCAN+rVV10 by our DFT code.", "cubic_cell_side_angstrom": 10.636, "positions_angstrom": {"Al": [[9.01, 5.37, 3.34], [5.98, 9.58, 8.27]], "Ca": [[5.49, 2.91, 4.69], [9.7, 8.4, 4.84], [1.14, 7.67, 7.4], [7.73, 2.93, 8.2], [4.67, 6.99, 8.99], [9.27, 4.69, 0.3], [2.52, 9.19, 1.19], [0.82, 1.75, 10.06], [6.45, 6.96, 4.37], [4.35, 2.71, 0.53], [3.82, 10.34, 6.11]], "N": [[2.9, 5.65, 4.92], [0.12, 8.9, 1.12], [9.43, 8.73, 8.99], [6.53, 7.09, 2.02], [4.17, 7.53, 3.35], [8.76, 0.17, 5.23], [4.35, 1.57, 2.88], [4.09, 7.45, 0.66], [7.88, 4.62, 2.14], [4.18, 3.41, 8.63], [0.11, 5.52, 9.0], [6.74, 7.98, 8.49], [8.25, 6.24, 7.64], [5.48, 9.75, 1.77], [1.68, 3.4, 8.25], [2.98, 8.18, 5.8], [8.68, 0.49, 7.69], [5.39, 6.64, 6.45], [2.98, 6.05, 7.66], [4.12, 0.34, 10.43], [0.34, 1.59, 6.29], [0.6, 6.08, 1.11], [9.52, 3.96, 6.96], [6.88, 10.46, 9.61], [9.25, 7.16, 2.73], [1.33, 7.96, 3.31], [3.33, 2.17, 6.01], [2.92, 5.11, 2.19], [2.71, 5.34, 10.16], [8.33, 6.81, 10.61], [9.78, 0.13, 10.38], [9.79, 0.79, 2.55], [1.64, 1.64, 3.85], [0.07, 6.33, 5.86], [0.67, 3.21, 1.56], [1.0, 3.75, 5.37], [5.37, 4.99, 3.47], [6.97, 1.19, 3.6]], "O": [[1.64, 10.06, 9.66], [8.37, 5.42, 4.99], [8.19, 9.28, 1.53], [0.19, 9.51, 6.5], [9.25, 2.68, 4.37], [0.38, 5.19, 3.44], [6.12, 10.32, 6.67], [9.76, 3.04, 9.35], [6.21, 1.39, 1.01], [3.09, 9.96, 3.73], [6.94, 2.11, 6.35], [5.23, 4.95, 0.76], [2.86, 0.87, 8.08], [4.16, 9.3, 8.36], [1.26, 7.77, 9.76], [7.66, 8.04, 5.8], [1.85, 0.76, 1.67]], "Si": [[1.77, 2.26, 5.41], [0.22, 7.48, 2.15], [6.91, 7.2, 6.98], [8.62, 1.2, 3.83], [10.0, 0.22, 6.49], [7.47, 0.59, 6.36], [2.76, 8.3, 4.11], [5.11, 8.05, 1.92], [1.14, 6.16, 10.11], [5.8, 0.75, 2.54], [0.64, 1.76, 2.47], [2.94, 4.64, 8.59], [3.22, 10.39, 9.19], [10.15, 2.99, 5.71], [3.85, 5.73, 3.51], [3.68, 6.63, 6.23], [6.35, 5.27, 2.08], [8.32, 7.36, 9.05], [5.74, 0.0, 0.23], [1.18, 5.37, 5.0], [9.25, 5.6, 6.4], [9.56, 10.17, 1.35], [8.1, 7.58, 1.45], [3.13, 2.46, 7.68], [8.59, 10.3, 9.21], [3.73, 5.79, 0.81], [0.18, 9.1, 10.02], [1.22, 4.74, 2.04], [0.03, 3.99, 8.34], [2.89, 0.83, 3.07]]}}, "density": {"method": "The volume that VASP's r²SCAN+rVV10 gave after the learned potential's quench.", "known_error": "It was 4% from the measured density (root mean square) in 45 oxide glasses and dense films.", "g_per_cm3": 2.96}, "thermal_conductivity": {"method": "Calculated by the harmonic theory of Allen and Feldman, in r²SCAN+rVV10 without spin, by our plane-wave PAW DFT code. That relaxed the cell's atoms again at its volume, to 0.003 eV/Å, and found its force constants by perturbation theory, at 500 eV and Γ. They were interpolated to 4×4×4 wavevectors, with the long-ranged forces of the Born charges. A mode's diffusivity sums its couplings to the others by the heat flux, and we gave that sum's delta function a Gaussian's standard deviation of 1.6 meV, which is four spacings of the lower half of the modes. The modes have Bose–Einstein statistics, and the structure is frozen at every temperature. Anharmonicity, the long free paths of sound waves, any electrons' heat and a film's interfaces are left out.", "known_error": "It usually reads low, and it failed its check on films. For about 55 bulk oxide glasses at room temperature, it gave a median 0.8 of the measured value, and 0.65 to 1.1 for eight in ten. About a quarter of those were measured as diffusivities, which we multiplied by our own heat capacities. For 19 oxide and nitride films the median was 0.8 too, but that range was 0.5 to 1.6, and it predicted the changes between one laboratory's films no better than assuming none. In–Zn and In–Ga–Zn oxides read 0.45 to 0.75, and no oxide of Hf or Zr could be checked. Other temperatures are nearly unchecked, and the cold values can be much lower still, as Si₃N₄'s was at 100 K.", "cautions": ["Some of these results are doubtful; see the notes after them."], "at_300_k_w_per_m_k": 1.04, "along_x_y_and_z_at_300_k_w_per_m_k": [1.11, 0.88, 1.12], "by_temperature_w_per_m_k": {"100 K": 0.427, "150 K": 0.653, "200 K": 0.821, "250 K": 0.945, "300 K": 1.04, "400 K": 1.16, "500 K": 1.24, "600 K": 1.29}, "notes_on_the_results": {"cautions": ["In this cell, halving or doubling the Gaussian changes the value at 100 K by 10%."]}}, "dielectric_response": {"method": "Perturbation theory in r²SCAN+rVV10 by our DFT code, on a shifted 2×2×2 mesh, with the ions' part from the harmonic modes at Γ. One soft mode can dominate that part in a cell.", "known_error": "These weren't themselves checked against measurements. In 356 oxide cells both constants were a median 2% above those of a method in VASP, whose static constant erred by about 25% against measured oxides. That one was 1.6 to 1.8 times too high for five of nine films with much La or Zr, and only 0.4 to 0.6 of the four highest measured constants, those of Nb₂O₅, SrTa₂O₆, LaLuO₃ and a bismuth borate.", "electronic_dielectric_constant": 3.64, "static_dielectric_constant": 9.08, "mean_born_charges_e": {"Al": 2.65, "Ca": 2.41, "N": -2.39, "O": -2.05, "Si": 3.13}}, "run_times": ["r²SCAN+rVV10 relaxation, perturbation theory with a field and Allen–Feldman sums in our DFT code (98 atoms): 375 s on 16 vCPUs (AMD EPYC)."]}